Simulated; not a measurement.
{"property": "energy of a planar fault", "host": "Al", "host_structure": "fcc", "fault": "coherent twin boundary on (1 1 1)", "condition": "+2% of biaxial strain", "series": ["The coherent twin boundary on (1 1 1) in fcc Al, by biaxial strain"], "definition": "The energy is the excess over the perfect crystal, for each unit of the fault's area. The strain lies in the fault's plane, and the crystal is free along the normal.", "method": "r²SCAN, with plane waves and PAW, in a periodic cell of 16 atoms with no vacuum, and two boundaries in its 36 Å. The stacking defines the structure, so none was searched for. The atoms and the cell relaxed along the normal, keeping the threefold symmetry. The plane waves faded out smoothly about a cutoff of 300 eV, with Gaussian smearing of 0.2 eV, and energies are taken to zero width. It was relaxed on 21×21×2 k-points, and its energy is on 39×39×3. The DFT code's search for lower electronic states ran on each final structure, and included magnetic ones. PBEsol, RPBE and LDA repeated it as single points on r²SCAN's structures, at 300, 300 and 300 eV. The structures were scaled by 1.005 for PBEsol, 1.018 for RPBE and 0.997 for LDA, which brings the pure host to that functional's own volume. There is no spin–orbit coupling, and no vibration or temperature. Neighbours are listed out to 3.45 Å, or to 1.22 times the nearest one's distance if that is more.", "known_errors": "Against measured intrinsic faults in eight fcc metals, three of them from compilations, the median error was 7% (11 mJ/m²) in r²SCAN, 9% in PBEsol and 21% in RPBE. Other stackings weren't checked, nor any hcp metal but Co. Cells half as long again moved 14 faults' energies by 1.2 mJ/m² (0.5%) on average, and at most by 9 (2.5%). A metal's expansion is an estimate, corrected by the finer mesh's stress and a guessed stiffness, and can differ by 0.05 Å from its relaxed structure's. The effect of strain or of carriers hasn't been checked against measurements.", "fault_energy_mJ_per_m2": {"r2SCAN": 69.8, "PBEsol": 59.7, "RPBE": 56.6, "LDA": 62.8}, "agreement": "The methods agree on the sign. They span 13.2, or 21% of their mean size.", "at_the_fault_r2SCAN": {"energy_for_each_cell_of_the_plane_meV": 31.3, "area_of_that_cell_ang2": 7.19, "on_the_coarser_mesh_mJ_per_m2": 67.0, "expansion_along_the_normal_ang": 0.03, "layers_by_cubic_or_hexagonal_stacking": "cccchccccccchccc", "nearest_inequivalent_atoms": [{"element": "Al", "height_ang": -4.54, "stacking": "cubic", "neighbours_ang": "3 Al at 2.807, 3 Al at 2.813, 6 Al at 2.881", "bader_charge_e": -0.01}, {"element": "Al", "height_ang": -2.28, "stacking": "cubic", "neighbours_ang": "3 Al at 2.807, 3 Al at 2.824, 6 Al at 2.881", "bader_charge_e": 0.03}, {"element": "Al", "height_ang": 0.0, "stacking": "hexagonal", "neighbours_ang": "6 Al at 2.824, 6 Al at 2.881", "bader_charge_e": -0.05}]}, "perfect_crystal_r2SCAN": {"space_group": "Fm-3m (225)", "unstrained_cell_to_which_the_indices_refer": {"a_ang": 3.995, "b_ang": 3.995, "c_ang": 3.995, "alpha": 90.0, "beta": 90.0, "gamma": 90.0}, "bulk_modulus_at_fixed_shape_and_sites_GPa": 92, "stress_xx_yy_zz_GPa_tension_positive": [2.8, 2.8, 0.0], "atoms": [{"element": "Al", "neighbours_ang": "6 Al at 2.814, 6 Al at 2.881", "bader_charge_e": 0.0}]}, "structure_r2SCAN": {"space_group": "P6_3/mmc (194)", "cell_ang": [[2.881, 0.0, 0.0], [1.441, 2.495, 0.0], [0.0, 0.0, 36.326]], "atoms_ang": ["Al 0.000 0.000 -0.005", "Al 2.881 1.664 2.264", "Al 1.441 0.832 4.533", "Al 0.000 0.000 6.794", "Al 2.881 1.664 9.076", "Al 0.000 0.000 11.358", "Al 1.441 0.832 13.620", "Al 2.881 1.664 15.888", "Al 0.000 0.000 18.158", "Al 1.441 0.832 20.427", "Al 2.881 1.664 22.696", "Al 0.000 0.000 24.957", "Al 1.441 0.832 27.239", "Al 0.000 0.000 29.522", "Al 2.881 1.664 31.783", "Al 1.441 0.832 34.051"]}, "run_times": ["r²SCAN relaxation of the perfect crystal, in the DFT code (1 atoms): 9 s on 8 vCPUs (AMD EPYC).", "r²SCAN relaxation of a fault, with single points of it and of the perfect crystal, in the DFT code (16 atoms): 56 s on 16 vCPUs (AMD EPYC).", "PBEsol search for the perfect crystal's volume, in the DFT code (1 atoms): 4 s on 8 vCPUs (AMD EPYC).", "PBEsol single points on r²SCAN's structures, in the DFT code (16 atoms): 26 s on 16 vCPUs (AMD EPYC).", "RPBE search for the perfect crystal's volume, in the DFT code (1 atoms): 5 s on 8 vCPUs (AMD EPYC).", "RPBE single points on r²SCAN's structures, in the DFT code (16 atoms): 27 s on 16 vCPUs (AMD EPYC).", "LDA search for the perfect crystal's volume, in the DFT code (1 atoms): 4 s on 8 vCPUs (AMD EPYC).", "LDA single points on r²SCAN's structures, in the DFT code (16 atoms): 26 s on 16 vCPUs (AMD EPYC)."]}